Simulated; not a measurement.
{"material": "amorphous Y₂O₃ on GaAs", "family": "amorphous oxides melted in DFT on cubic channels", "design": {"channel": "GaAs", "host": "Y", "guest": null, "share": 0.4, "nitrogen": 0}, "what": "one periodic stack of amorphous Y₂O₃ and GaAs(001), with two interfaces", "formula": "Ga48Y50As40O87", "method": "A stack is periodic, with two abrupt interfaces on GaAs(001), and has no native oxide, interlayer, hydrogen or fixed charge. Both of the channel's faces end in Ga. The insulator has just enough extra anions to take the electrons of the faces' cut bonds. The insulator was first melted and quenched between the faces by the learned potential PET-MAD. It was melted again by Langevin dynamics in r²SCAN (420 eV, Γ point, steps of 3 fs, every mass set to 25 u), for 3.6 ps at 4500 K, and cooled over 8.1 ps. The channel was held as the potential had left it, and its outer three planes were freed below 1100 K. Then r²SCAN relaxed it for up to about eight steps at one k-point, with the channel's inner planes held, and lined up the two sides by the potentials at their atoms. The insulator's edges are medians over 6 cells of the glass alone, which PET-MAD quenched and r²SCAN relaxed. They are from PBE0 with 1/ε∞ of exact exchange, in one snapshot of PET-MAD's zero-point and 300 K vibrations. The channel's edges are HSE06's at r²SCAN's lattice, with the valence edge raised as spin–orbit coupling raises r²SCAN's. The code is our DFT code, but for the channel's lattice and spin–orbit shift and the glass's ε∞, which are VASP's.", "check_against_measurements": {"summary": "This method failed its check, on eight pairs whose measured values were already known, all by internal photoemission in one group. The insulator's conduction edge over the channel's valence edge was 0.46 eV off about its mean miss (root mean square), where 0.35 was asked. The same stacks gave about 0.6 without the DFT melt, and one value for every pair would give 0.22. The edge lay 0.4 eV too low on silicon, on average, with ZrO₂'s 0.9 eV too low, and 0.4 eV too high on Ge and GaAs. Barriers for holes weren't scored. The channel's gap, which the barrier for electrons subtracts, is unchecked, as are the density, the permittivity and the bonds.", "properties": {}}, "caveats": ["The channel's faces keep much of the shape that the potential gave them. In trials, about three quarters of silicon's bonds to the insulator outlasted the DFT melt, and a third of Ge's and GaAs's. A silica-rich glass may melt only in part, as half or more of a silica layer's bonds outlasted it too.", "A stack has a gap if r²SCAN gives it over 0.3 eV at its one k-point. The others are averaged in, and the mean is unsound if they are the majority.", "By our own rule, a cell is partly crystallised if its cations' strongest Bragg peak is over half a perfect crystal's. Glassy ones have 0.15 to 0.4 of it, and some lie between.", "The hybrid's gaps of these glasses can miss those of real films by about 2 eV either way. Silica's is 9.9 eV against a measured 8.9 (Afanas'ev and Stesmans, 2000)."], "this_stack": {"electron_barrier_ev": 1.467, "hole_barrier_ev": 2.764, "r2scan_gap_at_one_k_point_ev": 1.703}, "mean_of_all_stacks": {"electron_barrier_ev": 1.444, "hole_barrier_ev": 2.788, "percent_with_a_gap": 100.0}, "partly_crystallised": false, "strongest_bragg_peak_of_the_cations": 0.244, "mean_atom_of_the_channel_faces": {"bonds_to_insulator_anions": 2.0, "bonds_to_insulator_cations": 0.0, "bonds_along_the_face": 0.0, "share_with_under_four_bonds": 0.0}, "largest_force_left_ev_angstrom": 0.111, "without_the_dft_melt": {"electron_barrier_ev": 1.639, "hole_barrier_ev": 2.593}, "share_of_face_bonds_that_outlasted_the_dft_melt": 0.56, "share_of_insulator_bonds_that_outlasted_it": 0.14, "oxygen_oxygen_bonds": 0, "structure_from_learned_potential": {"lattice_angstrom": [[11.336, 0.0, 0.0], [0.0, 11.336, 0.0], [0.0, 0.0, 32.298]], "sites_fractional": [["Ga", 0.0015, 0.0049, 0.4448], ["Ga", 0.2849, 0.2974, 0.4439], ["Ga", 0.0282, 0.5398, 0.4415], ["Ga", 0.2304, 0.7551, 0.435], ["Ga", 0.5262, 0.0292, 0.4292], ["Ga", 0.729, 0.2571, 0.4441], ["Ga", 0.484, 0.509, 0.4327], ["Ga", 0.8053, 0.7889, 0.4416], ["As", 0.128, 0.3837, 0.3997], ["As", 0.374, 0.1418, 0.3956], ["As", 0.1187, 0.8902, 0.3932], ["As", 0.3705, 0.6431, 0.3914], ["As", 0.626, 0.3864, 0.395], ["As", 0.8794, 0.1411, 0.402], ["As", 0.6401, 0.8752, 0.3964], ["As", 0.8857, 0.637, 0.3955], ["Ga", 0.0044, 0.2551, 0.3539], ["Ga", 0.2534, 0.007, 0.3511], ["Ga", 0.0047, 0.7575, 0.3492], ["Ga", 0.2504, 0.5032, 0.3515], ["Ga", 0.5042, 0.2558, 0.3502], ["Ga", 0.7596, 0.0095, 0.3531], ["Ga", 0.5073, 0.7567, 0.3502], ["Ga", 0.7548, 0.5069, 0.3513], ["As", 0.125, 0.125, 0.3071], ["As", 0.375, 0.375, 0.3071], ["As", 0.125, 0.625, 0.3071], ["As", 0.375, 0.875, 0.3071], ["As", 0.625, 0.125, 0.3071], ["As", 0.875, 0.375, 0.3071], ["As", 0.625, 0.625, 0.3071], ["As", 0.875, 0.875, 0.3071], ["Ga", 0.0, 0.0, 0.2633], ["Ga", 0.25, 0.25, 0.2633], ["Ga", 0.0, 0.5, 0.2633], ["Ga", 0.25, 0.75, 0.2633], ["Ga", 0.5, 0.0, 0.2633], ["Ga", 0.75, 0.25, 0.2633], ["Ga", 0.5, 0.5, 0.2633], ["Ga", 0.75, 0.75, 0.2633], ["As", 0.125, 0.375, 0.2194], ["As", 0.375, 0.125, 0.2194], ["As", 0.125, 0.875, 0.2194], ["As", 0.375, 0.625, 0.2194], ["As", 0.625, 0.375, 0.2194], ["As", 0.875, 0.125, 0.2194], ["As", 0.625, 0.875, 0.2194], ["As", 0.875, 0.625, 0.2194], ["Ga", 0.0, 0.25, 0.1755], ["Ga", 0.25, 0.0, 0.1755], ["Ga", 0.0, 0.75, 0.1755], ["Ga", 0.25, 0.5, 0.1755], ["Ga", 0.5, 0.25, 0.1755], ["Ga", 0.75, 0.0, 0.1755], ["Ga", 0.5, 0.75, 0.1755], ["Ga", 0.75, 0.5, 0.1755], ["As", 0.125, 0.125, 0.1316], ["As", 0.375, 0.375, 0.1316], ["As", 0.125, 0.625, 0.1316], ["As", 0.375, 0.875, 0.1316], ["As", 0.625, 0.125, 0.1316], ["As", 0.875, 0.375, 0.1316], ["As", 0.625, 0.625, 0.1316], ["As", 0.875, 0.875, 0.1316], ["Ga", 0.0057, 0.001, 0.0877], ["Ga", 0.2501, 0.2453, 0.0872], ["Ga", 0.9976, 0.5021, 0.0857], ["Ga", 0.25, 0.7507, 0.0858], ["Ga", 0.5035, 0.9971, 0.0865], ["Ga", 0.7507, 0.2466, 0.089], ["Ga", 0.5015, 0.5005, 0.0855], ["Ga", 0.749, 0.7465, 0.0859], ["As", 0.1145, 0.3606, 0.0408], ["As", 0.3778, 0.1232, 0.0436], ["As", 0.1382, 0.8906, 0.042], ["As", 0.3686, 0.6191, 0.0387], ["As", 0.6268, 0.3632, 0.0439], ["As", 0.8757, 0.1243, 0.0452], ["As", 0.6204, 0.8669, 0.0398], ["As", 0.8723, 0.6245, 0.0392], ["Ga", 0.9593, 0.2638, 0.9946], ["Ga", 0.2729, 0.0071, 0.9916], ["Ga", 0.9997, 0.7773, 0.0034], ["Ga", 0.2668, 0.4502, 0.0001], ["Ga", 0.4937, 0.2492, 0.9982], ["Ga", 0.7821, 0.973, 0.0035], ["Ga", 0.4627, 0.7721, 0.9936], ["Ga", 0.7452, 0.475, 0.9962], ["Y", 0.2739, 0.2406, 0.6893], ["Y", 0.5262, 0.1931, 0.7515], ["Y", 0.0471, 0.0716, 0.7207], ["O", 0.5911, 0.8424, 0.8223], ["Y", 0.3158, 0.5711, 0.5146], ["O", 0.2727, 0.8392, 0.4812], ["O", 0.7921, 0.7856, 0.6058], ["O", 0.8934, 0.5094, 0.7209], ["O", 0.9869, 0.1381, 0.6562], ["O", 0.5171, 0.1652, 0.9504], ["O", 0.9124, 0.2264, 0.7366], ["O", 0.3584, 0.3006, 0.6299], ["Y", 0.4567, 0.9815, 0.8245], ["Y", 0.0878, 0.117, 0.8994], ["Y", 0.0264, 0.5346, 0.547], ["Y", 0.5753, 0.9627, 0.927], ["Y", 0.7316, 0.4351, 0.7584], ["O", 0.1435, 0.6391, 0.4641], ["O", 0.4189, 0.4655, 0.5539], ["O", 0.1081, 0.9145, 0.8896], ["Y", 0.226, 0.4556, 0.8736], ["O", 0.6798, 0.558, 0.8583], ["Y", 0.5269, 0.6791, 0.7049], ["O", 0.4357, 0.1861, 0.8273], ["Y", 0.4355, 0.5268, 0.9339], ["O", 0.4065, 0.985, 0.8907], ["O", 0.4392, 0.0175, 0.7569], ["O", 0.3918, 0.5219, 0.7018], ["Y", 0.3616, 0.4822, 0.7675], ["O", 0.1741, 0.7967, 0.6343], ["O", 0.405, 0.656, 0.6316], ["O", 0.7387, 0.7327, 0.4902], ["Y", 0.2838, 0.8276, 0.8954], ["O", 0.4749, 0.9719, 0.4806], ["Y", 0.039, 0.9399, 0.8209], ["Y", 0.1245, 0.0265, 0.6127], ["O", 0.4145, 0.6681, 0.7745], ["O", 0.1787, 0.4209, 0.5324], ["O", 0.4632, 0.9573, 0.6205], ["O", 0.1492, 0.211, 0.7445], ["O", 0.8814, 0.4018, 0.9751], ["O", 0.2563, 0.2229, 0.4935], ["O", 0.0788, 0.8796, 0.7547], ["Y", 0.072, 0.2464, 0.5205], ["O", 0.9951, 0.9237, 0.5763], ["O", 0.8912, 0.876, 0.9776], ["O", 0.8706, 0.0124, 0.7891], ["O", 0.6336, 0.1295, 0.4544], ["O", 0.1481, 0.6329, 0.7385], ["Y", 0.8257, 0.8472, 0.5426], ["O", 0.2337, 0.0973, 0.9464], ["O", 0.281, 0.8784, 0.8252], ["O", 0.0665, 0.722, 0.9544], ["O", 0.1285, 0.3816, 0.6811], ["Y", 0.3394, 0.8022, 0.5931], ["Y", 0.2481, 0.6402, 0.673], ["O", 0.7323, 0.3257, 0.4957], ["O", 0.9667, 0.1951, 0.9436], ["O", 0.2156, 0.0543, 0.6771], ["O", 0.8401, 0.3569, 0.639], ["O", 0.875, 0.6229, 0.9147], ["O", 0.3237, 0.6322, 0.8844], ["O", 0.733, 0.8456, 0.9041], ["O", 0.0888, 0.0517, 0.4901], ["O", 0.6417, 0.0645, 0.8723], ["Y", 0.9909, 0.752, 0.6158], ["O", 0.3394, 0.7874, 0.7044], ["O", 0.916, 0.8007, 0.8399], ["O", 0.4663, 0.1637, 0.6846], ["O", 0.9502, 0.3443, 0.5599], ["Y", 0.0277, 0.3284, 0.6256], ["Y", 0.5483, 0.7903, 0.4978], ["Y", 0.5248, 0.1575, 0.6168], ["Y", 0.3244, 0.3063, 0.5632], ["O", 0.457, 0.7096, 0.5473], ["O", 0.042, 0.4681, 0.8868], ["Y", 0.109, 0.8281, 0.5236], ["Y", 0.5138, 0.3942, 0.6704], ["Y", 0.7366, 0.5283, 0.4926], ["O", 0.237, 0.9471, 0.5603], ["O", 0.3672, 0.4278, 0.4605], ["O", 0.5134, 0.7285, 0.9404], ["O", 0.3972, 0.3717, 0.9787], ["Y", 0.656, 0.9041, 0.6311], ["O", 0.549, 0.5963, 0.4744], ["O", 0.5864, 0.357, 0.6104], ["O", 0.7755, 0.3086, 0.8692], ["O", 0.6863, 0.0787, 0.6534], ["O", 0.3722, 0.2998, 0.7456], ["O", 0.4336, 0.3864, 0.888], ["O", 0.5794, 0.8508, 0.6875], ["Y", 0.5995, 0.0915, 0.521], ["O", 0.908, 0.889, 0.4704], ["O", 0.6834, 0.2489, 0.7908], ["Y", 0.4146, 0.9652, 0.6904], ["Y", 0.0238, 0.5354, 0.9485], ["O", 0.9007, 0.0468, 0.8755], ["Y", 0.3769, 0.1855, 0.906], ["O", 0.6372, 0.5148, 0.956], ["Y", 0.7994, 0.2089, 0.6794], ["O", 0.207, 0.4153, 0.8033], ["O", 0.9924, 0.5498, 0.6157], ["Y", 0.0396, 0.3865, 0.7436], ["O", 0.6287, 0.5613, 0.6593], ["Y", 0.5825, 0.3282, 0.8453], ["Y", 0.5428, 0.563, 0.5897], ["O", 0.5393, 0.4491, 0.7946], ["Y", 0.2418, 0.2239, 0.8058], ["O", 0.6716, 0.6238, 0.7523], ["Y", 0.3015, 0.0341, 0.5056], ["O", 0.4328, 0.1449, 0.5499], ["O", 0.2177, 0.2549, 0.876], ["O", 0.7172, 0.0499, 0.9604], ["O", 0.9613, 0.7124, 0.5429], ["O", 0.6536, 0.3222, 0.7098], ["Y", 0.2615, 0.7859, 0.7654], ["O", 0.6851, 0.1577, 0.5733], ["O", 0.7134, 0.5241, 0.5565], ["Y", 0.7892, 0.158, 0.9124], ["O", 0.1991, 0.6797, 0.5534], ["Y", 0.6891, 0.6622, 0.9156], ["Y", 0.8659, 0.4778, 0.8613], ["Y", 0.5777, 0.6536, 0.8093], ["Y", 0.7586, 0.9259, 0.84], ["Y", 0.7525, 0.3344, 0.5725], ["O", 0.8995, 0.408, 0.7983], ["O", 0.364, 0.8851, 0.9691], ["O", 0.6442, 0.9123, 0.5406], ["Y", 0.9704, 0.7055, 0.7402], ["O", 0.9239, 0.7248, 0.6795], ["O", 0.0758, 0.1312, 0.8242], ["O", 0.1433, 0.201, 0.5808], ["Y", 0.9386, 0.8186, 0.9104], ["Y", 0.8276, 0.5536, 0.6592], ["O", 0.2242, 0.497, 0.9469], ["O", 0.935, 0.4973, 0.4852], ["Y", 0.8693, 0.1967, 0.8065]]}, "structure_after_r2scan_melt": {"lattice_angstrom": [[11.336, 0.0, 0.0], [0.0, 11.336, 0.0], [0.0, 0.0, 32.298]], "sites_fractional": [["Ga", 0.9833, 0.9877, 0.4341], ["Ga", 0.2767, 0.2513, 0.4374], ["Ga", 0.0538, 0.5108, 0.4514], ["Ga", 0.2291, 0.7433, 0.4376], ["Ga", 0.5504, 0.0048, 0.4481], ["Ga", 0.7327, 0.2456, 0.4382], ["Ga", 0.4791, 0.4882, 0.4406], ["Ga", 0.801, 0.7451, 0.4475], ["As", 0.1293, 0.3686, 0.3982], ["As", 0.3939, 0.1076, 0.3994], ["As", 0.1208, 0.8756, 0.392], ["As", 0.3742, 0.6301, 0.3983], ["As", 0.6179, 0.3813, 0.3951], ["As", 0.8694, 0.1299, 0.3944], ["As", 0.6441, 0.8601, 0.4024], ["As", 0.8969, 0.6104, 0.4], ["Ga", 0.9987, 0.2522, 0.3516], ["Ga", 0.2547, 0.0042, 0.3525], ["Ga", 0.9979, 0.7464, 0.3509], ["Ga", 0.2495, 0.4973, 0.3525], ["Ga", 0.4999, 0.2495, 0.3522], ["Ga", 0.745, 0.996, 0.3532], ["Ga", 0.5022, 0.7573, 0.3547], ["Ga", 0.7542, 0.503, 0.3542], ["As", 0.125, 0.125, 0.3071], ["As", 0.375, 0.375, 0.3071], ["As", 0.125, 0.625, 0.3071], ["As", 0.375, 0.875, 0.3071], ["As", 0.625, 0.125, 0.3071], ["As", 0.875, 0.375, 0.3071], ["As", 0.625, 0.625, 0.3071], ["As", 0.875, 0.875, 0.3071], ["Ga", 0.0, 0.0, 0.2633], ["Ga", 0.25, 0.25, 0.2633], ["Ga", 0.0, 0.5, 0.2633], ["Ga", 0.25, 0.75, 0.2633], ["Ga", 0.5, 0.0, 0.2633], ["Ga", 0.75, 0.25, 0.2633], ["Ga", 0.5, 0.5, 0.2633], ["Ga", 0.75, 0.75, 0.2633], ["As", 0.125, 0.375, 0.2194], ["As", 0.375, 0.125, 0.2194], ["As", 0.125, 0.875, 0.2194], ["As", 0.375, 0.625, 0.2194], ["As", 0.625, 0.375, 0.2194], ["As", 0.875, 0.125, 0.2194], ["As", 0.625, 0.875, 0.2194], ["As", 0.875, 0.625, 0.2194], ["Ga", 0.0, 0.25, 0.1755], ["Ga", 0.25, 0.0, 0.1755], ["Ga", 0.0, 0.75, 0.1755], ["Ga", 0.25, 0.5, 0.1755], ["Ga", 0.5, 0.25, 0.1755], ["Ga", 0.75, 0.0, 0.1755], ["Ga", 0.5, 0.75, 0.1755], ["Ga", 0.75, 0.5, 0.1755], ["As", 0.125, 0.125, 0.1316], ["As", 0.375, 0.375, 0.1316], ["As", 0.125, 0.625, 0.1316], ["As", 0.375, 0.875, 0.1316], ["As", 0.625, 0.125, 0.1316], ["As", 0.875, 0.375, 0.1316], ["As", 0.625, 0.625, 0.1316], ["As", 0.875, 0.875, 0.1316], ["Ga", 0.9996, 0.0037, 0.0878], ["Ga", 0.2495, 0.2445, 0.0852], ["Ga", 0.0012, 0.5003, 0.0868], ["Ga", 0.244, 0.7504, 0.0878], ["Ga", 0.5054, 0.9964, 0.0862], ["Ga", 0.7468, 0.2515, 0.0868], ["Ga", 0.4914, 0.5063, 0.0874], ["Ga", 0.7446, 0.7507, 0.0865], ["As", 0.1191, 0.3674, 0.0393], ["As", 0.3755, 0.1141, 0.0429], ["As", 0.1327, 0.8956, 0.0425], ["As", 0.351, 0.6152, 0.0413], ["As", 0.6228, 0.3815, 0.0439], ["As", 0.8688, 0.1226, 0.0413], ["As", 0.6131, 0.8609, 0.0391], ["As", 0.8793, 0.6276, 0.045], ["Ga", 0.9731, 0.2654, 0.9956], ["Ga", 0.2714, 0.9934, 0.9878], ["Ga", 0.0004, 0.7717, 0.0049], ["Ga", 0.2519, 0.4631, 0.9893], ["Ga", 0.4875, 0.2567, 0.0037], ["Ga", 0.7723, 0.9663, 0.0022], ["Ga", 0.4507, 0.7527, 0.9953], ["Ga", 0.7609, 0.4893, 0.0025], ["Y", 0.9929, 0.3497, 0.6829], ["Y", 0.3214, 0.1151, 0.8222], ["Y", 0.4575, 0.6292, 0.7209], ["O", 0.1361, 0.7619, 0.876], ["Y", 0.4192, 0.3256, 0.5189], ["O", 0.13, 0.9782, 0.7225], ["O", 0.5178, 0.5071, 0.4963], ["O", 0.8745, 0.6392, 0.7953], ["O", 0.3929, 0.6084, 0.6524], ["O", 0.7204, 0.0121, 0.951], ["O", 0.7498, 0.9363, 0.6935], ["O", 0.8293, 0.4898, 0.5701], ["Y", 0.0814, 0.0862, 0.8946], ["Y", 0.5044, 0.2701, 0.7388], ["Y", 0.3052, 0.0131, 0.505], ["Y", 0.5878, 0.0609, 0.9073], ["Y", 0.7925, 0.7892, 0.7392], ["O", 0.0406, 0.4303, 0.5003], ["O", 0.542, 0.1232, 0.6935], ["O", 0.236, 0.0744, 0.9405], ["Y", 0.2736, 0.4453, 0.6688], ["O", 0.4237, 0.3326, 0.8025], ["Y", 0.04, 0.0256, 0.7777], ["O", 0.0968, 0.1259, 0.6355], ["Y", 0.5648, 0.5314, 0.9178], ["O", 0.976, 0.2399, 0.8609], ["O", 0.4574, 0.1563, 0.8684], ["O", 0.4435, 0.4092, 0.8848], ["Y", 0.2338, 0.1198, 0.6878], ["O", 0.1177, 0.7611, 0.7843], ["O", 0.7268, 0.8944, 0.5491], ["O", 0.7742, 0.6585, 0.495], ["Y", 0.2529, 0.6976, 0.9264], ["O", 0.1449, 0.7785, 0.6457], ["Y", 0.9195, 0.2822, 0.7967], ["Y", 0.0034, 0.635, 0.6494], ["O", 0.3838, 0.8201, 0.7099], ["O", 0.3808, 0.3664, 0.4524], ["O", 0.3631, 0.6917, 0.8676], ["O", 0.7525, 0.3954, 0.8034], ["O", 0.8736, 0.3908, 0.974], ["O", 0.0291, 0.068, 0.481], ["O", 0.9328, 0.9534, 0.8773], ["Y", 0.0967, 0.9382, 0.612], ["O", 0.8699, 0.2129, 0.6694], ["O", 0.8793, 0.8574, 0.978], ["O", 0.172, 0.3076, 0.7041], ["O", 0.6439, 0.1305, 0.4659], ["O", 0.338, 0.2529, 0.6457], ["Y", 0.9024, 0.962, 0.5261], ["O", 0.5222, 0.1907, 0.9529], ["O", 0.6919, 0.3986, 0.8888], ["O", 0.0713, 0.6891, 0.962], ["O", 0.8626, 0.4975, 0.6729], ["Y", 0.4418, 0.5456, 0.5894], ["Y", 0.0474, 0.5865, 0.7624], ["O", 0.2714, 0.2015, 0.494], ["O", 0.9918, 0.2042, 0.943], ["O", 0.884, 0.8976, 0.79], ["O", 0.9116, 0.9849, 0.6013], ["O", 0.5977, 0.1244, 0.7802], ["O", 0.2007, 0.4892, 0.9324], ["O", 0.8631, 0.6974, 0.8859], ["O", 0.304, 0.4171, 0.566], ["O", 0.1026, 0.2087, 0.7836], ["Y", 0.8845, 0.6792, 0.5536], ["O", 0.6331, 0.8722, 0.7778], ["O", 0.713, 0.1556, 0.8682], ["O", 0.2879, 0.9918, 0.6404], ["O", 0.8372, 0.146, 0.5375], ["Y", 0.1049, 0.4389, 0.5662], ["Y", 0.5565, 0.7965, 0.5473], ["Y", 0.9697, 0.2458, 0.5006], ["Y", 0.2449, 0.172, 0.5896], ["O", 0.3929, 0.4333, 0.7237], ["O", 0.7333, 0.5757, 0.9545], ["Y", 0.1832, 0.7386, 0.5344], ["Y", 0.5248, 0.2241, 0.6278], ["Y", 0.704, 0.4664, 0.5162], ["O", 0.2116, 0.9932, 0.5604], ["O", 0.342, 0.1427, 0.751], ["O", 0.4523, 0.6553, 0.9501], ["O", 0.3777, 0.3626, 0.9793], ["Y", 0.1739, 0.793, 0.7135], ["O", 0.8083, 0.3368, 0.4772], ["O", 0.5485, 0.857, 0.6108], ["O", 0.0606, 0.6186, 0.5727], ["O", 0.0235, 0.8311, 0.549], ["O", 0.0964, 0.4538, 0.6363], ["O", 0.4173, 0.6672, 0.787], ["O", 0.6547, 0.6342, 0.7247], ["Y", 0.6406, 0.1186, 0.5392], ["O", 0.8819, 0.8811, 0.4633], ["O", 0.19, 0.4706, 0.8163], ["Y", 0.7437, 0.1312, 0.709], ["Y", 0.7814, 0.5443, 0.8481], ["O", 0.1783, 0.5831, 0.7124], ["Y", 0.3593, 0.2534, 0.9195], ["O", 0.9366, 0.4621, 0.8839], ["Y", 0.4887, 0.9793, 0.7472], ["O", 0.8348, 0.7085, 0.6185], ["O", 0.4037, 0.9349, 0.8097], ["Y", 0.7364, 0.0182, 0.8138], ["O", 0.6792, 0.3243, 0.7172], ["Y", 0.3863, 0.5263, 0.8317], ["Y", 0.7329, 0.9172, 0.6232], ["O", 0.1672, 0.9963, 0.8315], ["Y", 0.2394, 0.3353, 0.7657], ["O", 0.9687, 0.7139, 0.7141], ["Y", 0.3753, 0.8194, 0.6361], ["O", 0.5586, 0.4177, 0.6244], ["O", 0.8561, 0.1257, 0.7686], ["O", 0.6541, 0.9016, 0.8699], ["O", 0.0542, 0.2521, 0.5637], ["O", 0.3622, 0.7285, 0.5696], ["Y", 0.9764, 0.7834, 0.8385], ["O", 0.4979, 0.964, 0.5032], ["O", 0.6119, 0.6217, 0.571], ["Y", 0.8404, 0.2823, 0.9072], ["O", 0.6078, 0.3074, 0.5367], ["Y", 0.9291, 0.5779, 0.9379], ["Y", 0.7672, 0.477, 0.7364], ["Y", 0.1167, 0.3906, 0.8744], ["Y", 0.2571, 0.8098, 0.8261], ["Y", 0.9043, 0.1695, 0.6039], ["O", 0.2201, 0.2286, 0.8719], ["O", 0.3427, 0.8533, 0.9696], ["O", 0.2686, 0.8373, 0.482], ["Y", 0.5398, 0.7816, 0.8294], ["O", 0.6882, 0.1115, 0.6094], ["O", 0.596, 0.6079, 0.8546], ["O", 0.4357, 0.1662, 0.5658], ["Y", 0.8084, 0.8688, 0.9137], ["Y", 0.7243, 0.5339, 0.6236], ["O", 0.9588, 0.4159, 0.7486], ["O", 0.1383, 0.6406, 0.4718], ["Y", 0.5848, 0.2934, 0.8427]]}, "structure_after_r2scan": {"lattice_angstrom": [[11.336, 0.0, 0.0], [0.0, 11.336, 0.0], [0.0, 0.0, 32.298]], "sites_fractional": [["Ga", 0.9766, 0.9935, 0.4348], ["Ga", 0.2759, 0.2555, 0.4374], ["Ga", 0.0563, 0.5261, 0.4503], ["Ga", 0.232, 0.7619, 0.4401], ["Ga", 0.5542, 0.012, 0.4467], ["Ga", 0.7289, 0.2551, 0.4368], ["Ga", 0.476, 0.4989, 0.4402], ["Ga", 0.7942, 0.7531, 0.4473], ["As", 0.1298, 0.3734, 0.399], ["As", 0.3903, 0.1095, 0.399], ["As", 0.1183, 0.8829, 0.3934], ["As", 0.3696, 0.6399, 0.3979], ["As", 0.6168, 0.389, 0.3944], ["As", 0.8653, 0.134, 0.3936], ["As", 0.642, 0.8636, 0.4013], ["As", 0.8969, 0.6171, 0.4011], ["Ga", 0.0008, 0.2534, 0.352], ["Ga", 0.2543, 0.002, 0.3519], ["Ga", 0.9992, 0.7478, 0.3517], ["Ga", 0.252, 0.5016, 0.3529], ["Ga", 0.4997, 0.2496, 0.3524], ["Ga", 0.7482, 0.9977, 0.3519], ["Ga", 0.5036, 0.7543, 0.3534], ["Ga", 0.7571, 0.5041, 0.3534], ["As", 0.125, 0.125, 0.3071], ["As", 0.375, 0.375, 0.3071], ["As", 0.125, 0.625, 0.3071], ["As", 0.375, 0.875, 0.3071], ["As", 0.625, 0.125, 0.3071], ["As", 0.875, 0.375, 0.3071], ["As", 0.625, 0.625, 0.3071], ["As", 0.875, 0.875, 0.3071], ["Ga", 0.0, 0.0, 0.2633], ["Ga", 0.25, 0.25, 0.2633], ["Ga", 0.0, 0.5, 0.2633], ["Ga", 0.25, 0.75, 0.2633], ["Ga", 0.5, 0.0, 0.2633], ["Ga", 0.75, 0.25, 0.2633], ["Ga", 0.5, 0.5, 0.2633], ["Ga", 0.75, 0.75, 0.2633], ["As", 0.125, 0.375, 0.2194], ["As", 0.375, 0.125, 0.2194], ["As", 0.125, 0.875, 0.2194], ["As", 0.375, 0.625, 0.2194], ["As", 0.625, 0.375, 0.2194], ["As", 0.875, 0.125, 0.2194], ["As", 0.625, 0.875, 0.2194], ["As", 0.875, 0.625, 0.2194], ["Ga", 0.0, 0.25, 0.1755], ["Ga", 0.25, 0.0, 0.1755], ["Ga", 0.0, 0.75, 0.1755], ["Ga", 0.25, 0.5, 0.1755], ["Ga", 0.5, 0.25, 0.1755], ["Ga", 0.75, 0.0, 0.1755], ["Ga", 0.5, 0.75, 0.1755], ["Ga", 0.75, 0.5, 0.1755], ["As", 0.125, 0.125, 0.1316], ["As", 0.375, 0.375, 0.1316], ["As", 0.125, 0.625, 0.1316], ["As", 0.375, 0.875, 0.1316], ["As", 0.625, 0.125, 0.1316], ["As", 0.875, 0.375, 0.1316], ["As", 0.625, 0.625, 0.1316], ["As", 0.875, 0.875, 0.1316], ["Ga", 0.9994, 0.0056, 0.0871], ["Ga", 0.2482, 0.2474, 0.0852], ["Ga", 0.0042, 0.4979, 0.0865], ["Ga", 0.2442, 0.7539, 0.0862], ["Ga", 0.5016, 0.9966, 0.0859], ["Ga", 0.7481, 0.2499, 0.0875], ["Ga", 0.4932, 0.506, 0.0862], ["Ga", 0.7456, 0.7487, 0.0861], ["As", 0.1204, 0.369, 0.0375], ["As", 0.3749, 0.1198, 0.0414], ["As", 0.1353, 0.8984, 0.042], ["As", 0.3527, 0.6173, 0.0406], ["As", 0.6241, 0.379, 0.043], ["As", 0.8702, 0.1264, 0.042], ["As", 0.6119, 0.8626, 0.0385], ["As", 0.8828, 0.628, 0.0445], ["Ga", 0.9717, 0.2657, 0.9944], ["Ga", 0.2706, 0.0003, 0.9868], ["Ga", 0.0012, 0.7778, 0.0047], ["Ga", 0.2567, 0.4696, 0.9883], ["Ga", 0.4873, 0.2625, 0.002], ["Ga", 0.7686, 0.9725, 0.0028], ["Ga", 0.4493, 0.7581, 0.9949], ["Ga", 0.7649, 0.4902, 0.0024], ["Y", 0.0002, 0.3581, 0.6821], ["Y", 0.3238, 0.1311, 0.8192], ["Y", 0.468, 0.6375, 0.7201], ["O", 0.1395, 0.7713, 0.875], ["Y", 0.4168, 0.3376, 0.5172], ["O", 0.1352, 0.9911, 0.7202], ["O", 0.5143, 0.5164, 0.4958], ["O", 0.885, 0.6478, 0.7966], ["O", 0.4002, 0.6179, 0.65], ["O", 0.7208, 0.0183, 0.9507], ["O", 0.7543, 0.9459, 0.6932], ["O", 0.8341, 0.5012, 0.5681], ["Y", 0.0888, 0.0997, 0.8928], ["Y", 0.5099, 0.282, 0.7376], ["Y", 0.3278, 0.0274, 0.511], ["Y", 0.5911, 0.0699, 0.906], ["Y", 0.7988, 0.8034, 0.7374], ["O", 0.0406, 0.4421, 0.4982], ["O", 0.5505, 0.1434, 0.6893], ["O", 0.2405, 0.0868, 0.94], ["Y", 0.2809, 0.455, 0.6676], ["O", 0.4248, 0.3437, 0.8001], ["Y", 0.0486, 0.0336, 0.776], ["O", 0.1034, 0.1453, 0.6345], ["Y", 0.5693, 0.5414, 0.9182], ["O", 0.9828, 0.2524, 0.8598], ["O", 0.4624, 0.1653, 0.8668], ["O", 0.4509, 0.4184, 0.8832], ["Y", 0.2432, 0.1304, 0.6867], ["O", 0.127, 0.7826, 0.7823], ["O", 0.753, 0.8718, 0.5517], ["O", 0.761, 0.6702, 0.4955], ["Y", 0.2532, 0.707, 0.9256], ["O", 0.1508, 0.7838, 0.6456], ["Y", 0.9321, 0.2952, 0.7962], ["Y", 0.0066, 0.6458, 0.6481], ["O", 0.3953, 0.8232, 0.7078], ["O", 0.3774, 0.3749, 0.4516], ["O", 0.37, 0.7095, 0.866], ["O", 0.7623, 0.4038, 0.8038], ["O", 0.8751, 0.3925, 0.9728], ["O", 0.02, 0.0799, 0.4805], ["O", 0.939, 0.9647, 0.8758], ["Y", 0.1066, 0.9531, 0.6139], ["O", 0.8708, 0.2269, 0.6674], ["O", 0.8771, 0.8608, 0.9798], ["O", 0.18, 0.3188, 0.7036], ["O", 0.638, 0.1429, 0.4647], ["O", 0.3387, 0.265, 0.6417], ["Y", 0.9098, 0.973, 0.5265], ["O", 0.523, 0.1951, 0.9515], ["O", 0.6975, 0.4093, 0.8888], ["O", 0.0723, 0.6984, 0.9613], ["O", 0.8663, 0.5028, 0.6719], ["Y", 0.4473, 0.553, 0.5881], ["Y", 0.0547, 0.6066, 0.7615], ["O", 0.2738, 0.2055, 0.4931], ["O", 0.9915, 0.2018, 0.9426], ["O", 0.8931, 0.9088, 0.7886], ["O", 0.9172, 0.9947, 0.6024], ["O", 0.6135, 0.1303, 0.7746], ["O", 0.2054, 0.4971, 0.9316], ["O", 0.8656, 0.708, 0.8876], ["O", 0.2993, 0.4225, 0.5655], ["O", 0.1225, 0.2207, 0.785], ["Y", 0.8783, 0.6997, 0.5544], ["O", 0.6426, 0.879, 0.7773], ["O", 0.7176, 0.1687, 0.8668], ["O", 0.2918, 0.9865, 0.6454], ["O", 0.8365, 0.1533, 0.5363], ["Y", 0.0984, 0.4551, 0.5643], ["Y", 0.5739, 0.7973, 0.5445], ["Y", 0.9656, 0.2585, 0.4992], ["Y", 0.2352, 0.2007, 0.5866], ["O", 0.402, 0.4426, 0.7218], ["O", 0.7323, 0.5804, 0.9558], ["Y", 0.1881, 0.748, 0.5349], ["Y", 0.5278, 0.2311, 0.6254], ["Y", 0.7025, 0.4786, 0.5154], ["O", 0.2133, 0.0169, 0.5624], ["O", 0.3574, 0.1459, 0.7489], ["O", 0.451, 0.6629, 0.9489], ["O", 0.3805, 0.3695, 0.9765], ["Y", 0.1883, 0.8071, 0.7116], ["O", 0.8038, 0.3469, 0.4756], ["O", 0.5578, 0.8632, 0.6074], ["O", 0.0594, 0.6347, 0.573], ["O", 0.0316, 0.8459, 0.5494], ["O", 0.1, 0.4656, 0.6361], ["O", 0.4351, 0.6705, 0.7855], ["O", 0.6661, 0.6455, 0.7232], ["Y", 0.6383, 0.1351, 0.5367], ["O", 0.8808, 0.8844, 0.464], ["O", 0.1927, 0.4896, 0.8162], ["Y", 0.7469, 0.1453, 0.7094], ["Y", 0.7881, 0.5528, 0.8476], ["O", 0.1955, 0.5926, 0.7151], ["Y", 0.3639, 0.2623, 0.9177], ["O", 0.9419, 0.4707, 0.8862], ["Y", 0.497, 0.9859, 0.745], ["O", 0.8358, 0.7173, 0.6207], ["O", 0.4122, 0.9454, 0.8073], ["Y", 0.7441, 0.0263, 0.8125], ["O", 0.6866, 0.3356, 0.7214], ["Y", 0.3914, 0.5378, 0.8316], ["Y", 0.7408, 0.9197, 0.6227], ["O", 0.1717, 0.008, 0.8318], ["Y", 0.2423, 0.3608, 0.7645], ["O", 0.9744, 0.7214, 0.7126], ["Y", 0.385, 0.8226, 0.6338], ["O", 0.5654, 0.4224, 0.6236], ["O", 0.8717, 0.1379, 0.7682], ["O", 0.6594, 0.9146, 0.8682], ["O", 0.0471, 0.2683, 0.5631], ["O", 0.3682, 0.7334, 0.5681], ["Y", 0.9781, 0.7976, 0.8385], ["O", 0.5208, 0.9686, 0.503], ["O", 0.6185, 0.6213, 0.5705], ["Y", 0.8452, 0.2917, 0.9058], ["O", 0.6023, 0.3207, 0.5376], ["Y", 0.9273, 0.5889, 0.9389], ["Y", 0.7772, 0.4908, 0.7365], ["Y", 0.1221, 0.4054, 0.8741], ["Y", 0.2617, 0.8277, 0.8265], ["Y", 0.9008, 0.1791, 0.603], ["O", 0.2222, 0.2423, 0.8719], ["O", 0.3362, 0.858, 0.969], ["O", 0.2754, 0.8542, 0.4849], ["Y", 0.5457, 0.7902, 0.829], ["O", 0.687, 0.118, 0.6052], ["O", 0.6042, 0.6179, 0.8549], ["O", 0.4298, 0.1676, 0.5602], ["Y", 0.8133, 0.8816, 0.9143], ["Y", 0.7296, 0.5358, 0.6227], ["O", 0.9725, 0.4278, 0.7476], ["O", 0.1449, 0.6525, 0.4721], ["Y", 0.5916, 0.3084, 0.843]]}, "definitions": "The barrier for holes is the channel's valence edge less the insulator's, and that for electrons is the insulator's conduction edge less the channel's. By our own rule, the glass's valence edge passes over one filled level for every 20 anions, which in oxides usually puts it 0.2 to 0.7 eV under the highest, and with nitrogen can put it further. Its conduction edge passes over up to as many empty levels that are spread over fewer than ten atoms.", "run_times": ["r²SCAN and HSE06 on the channel's crystal in our DFT code (8 atoms): 46 s on 16 vCPUs (Intel Xeon).", "melt, quench and vibrations of the glass with PET-MAD, 6 runs (100 atoms): 794 to 1,457 s each on 4 vCPUs (AMD EPYC, Intel Xeon).", "r²SCAN relaxation of the glass in our DFT code, 6 runs (100 atoms): 71 to 793 s each on 16 vCPUs (AMD EPYC, Intel Xeon).", "levels of the glass in our DFT code, once with HSE06 and twice with dielectric-dependent PBE0, 6 runs (100 atoms): 268 to 374 s each on 16 vCPUs (AMD EPYC, Intel Xeon).", "melt and quench of the insulator on the channel with PET-MAD, 4 runs (225 atoms): 524 to 1,067 s each on 16 vCPUs (AMD EPYC, Intel Xeon).", "r²SCAN dynamics of the stack in our DFT code, 156 runs (225 atoms): 724 to 4,167 s each on 16 vCPUs (AMD EPYC, Intel Xeon).", "r²SCAN relaxation of the stack in our DFT code, 8 runs (225 atoms): 212 to 365 s each on 16 vCPUs (AMD EPYC, Intel Xeon)."]}